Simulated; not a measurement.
{"formula": "SeO2", "space_group": "P4_12_12", "property": "spin–orbit splittings at the band edges", "method": {"name": "r²SCAN with spin–orbit coupling", "program": "dft", "known_error": "In our tests on 11 semiconductors with no atom heavier than tellurium, r²SCAN's split-off energies were typically 5% under the measured ones (in Carrier and Wei, arXiv:cond-mat/0403409), while its gaps are usually too narrow, and its spin splittings have had only one test against measurement (Sakano et al., arXiv:1205.3005)."}, "notes": ["The bands, and so the gap, were made self-consistent with spin–orbit coupling, with no atom moved.", "Coordinates of k are in the reciprocal axes of the conventional cell.", "The remaining notes are on the crystal's structure and ground state.", "The gap in r²SCAN is typically 20 to 30% too narrow, by our tests."], "structure": {"cell": {"a": 4.967, "c": 7.152}, "sites": [["Se", "4a", 0.0624, 0.0624, 0], ["O", "8b", 0.1452, 0.253, 0.183]], "relaxed_in": "r²SCAN", "starting_structure": "a calculated one from the Alexandria database"}, "values": {"r²SCAN_gap_without_the_coupling_eV": 2.89, "r²SCAN_gap_with_the_coupling_eV": 2.86, "valence_top_at": "Γ", "conduction_bottom_at": "near k = (0.16, 0, 0)", "valence_spin_splitting_meV": 0, "valence_spin_splitting_coefficient_α_eV_Å": "under 0.05", "conduction_spin_splitting_meV": 78}, "ground_state": {"method": "r²SCAN", "program": "dft", "energy_above_hull_meV_per_atom": 57, "magnetic_order": "none"}, "notes_on_the_results": {"notes": ["Without the coupling, neither edge is a threefold level that lies clear of the other bands, so no split-off energy is given.", "Spins at the valence edge: the band's two branches lie within 1 meV of each other. Near Γ they have no splitting that is linear in k, or one with a coefficient under 0.05 eV Å. The fit gives about 0.033, which is too small to be resolved here.", "Spins at the conduction edge: the band's two branches lie 78 meV apart. The edge is a valley away from the k-points at which time reversal makes them meet, so it has no linear coefficient. Of such points the band comes nearest to the edge at Γ, 18 meV higher, near which its branches part by 2αk, with α of 0.19 eV Å across [0 0 1] and 0.07 along it.", "The remaining notes are on the crystal's structure and ground state.", "The crystal lies 57 meV per atom above another structure of this formula, a measured one (COD 9008418) in space group P4_2/mbc, whose strongest bonds, judged by their lengths, form chains."]}, "run_times": {"this_property": ["r²SCAN+SOC single point with band energies (12 atoms, 64 k-points, with a search for the band edges over many further k-points): 24 s on 16 vCPUs (AMD EPYC)."]}}